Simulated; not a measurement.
{"formula": "CaPtSi", "space_group": "Pnma", "property": "relaxed structure and formation energy", "method": {"name": "r²SCAN", "program": "our DFT code", "known_error": "On alloys and other crystals with few anions or none in our tests, it missed measured formation enthalpies by 0.05 eV per atom and volumes by 1.5% on average. Its competing phases and elements may have used one too. Put on one zero, their energies agreed within 0.13 meV per atom in nine of ten, but about one magnetic run in fifty ended in another state."}, "notes": ["A learned potential took the relaxation's first steps, and DFT finished it. No distortion of lower symmetry was looked for, except any that an order of spins or orbitals brings, so the crystal may be unstable against one.", "The values with spin–orbit coupling rest on a further run, with no atom moved. All the others leave it out. In our tests on six compounds, our DFT code and VASP differed by 0.01 eV per atom on average in the coupling's effect on the formation energy.", "The hull is built from a list of measured and predicted phases of these elements, in the same method. Most of those were relaxed by a learned potential and then loosely by DFT, which in a few left the potential's cell as it was.", "In our tests the cohesive energies of 22 transition metals missed by 0.4 eV per atom on average, and a compound carries its elements' errors in proportion.", "The states at the Fermi level are averaged over about 0.1 eV.", "The formation energy is relative to fcc Ca, fcc Pt and diamond Si.", "A real form can lie above another if it is made at high pressure or temperature. DFT can also misrank two forms, as r²SCAN puts rutile above anatase, and hcp Co above bcc."], "values": {"formation_energy_eV_per_atom": -1.01, "energy_above_hull_meV_per_atom": 61, "cohesive_energy_eV_per_atom": 5.15, "band_gap_eV": 0.0, "states_at_fermi_level_per_eV_per_atom": 0.44, "unenhanced_sommerfeld_coefficient_mJ_per_K2_per_mol_of_atoms": 1.04, "density_g_per_cm3": 7.82, "volume_Å3_per_atom": 18.62, "magnetic_order": "none", "formation_energy_with_spin_orbit_eV_per_atom": -0.998, "band_gap_with_spin_orbit_eV": 0.0, "states_at_fermi_level_with_spin_orbit_per_eV_per_atom": 0.43, "dimensions_of_bonding": 3, "is_polar": false, "nearest_neighbours_Å": {"Pt–Si": 2.5, "Ca–Pt": 2.97}, "neighbours": {"Ca": "6 Pt at 2.97 to 3.26 Å, 6 Si (2 at 3.02, 2 at 3.07 and 2 at 3.25 Å) and 2 Ca at 3.47 Å", "Pt": "4 Si (1 at 2.50, 2 at 2.53 and 1 at 2.60 Å) and 6 Ca at 2.97 to 3.26 Å", "Si": "4 Pt (1 at 2.50, 2 at 2.53 and 1 at 2.60 Å) and 6 Ca (2 at 3.02, 2 at 3.07 and 2 at 3.25 Å)"}, "shortest_distances_of_other_pairs_Å": {"Si–Si": 3.51, "Pt–Pt": 3.75}, "lowest_mixture_of_other_formulas": [{"formula": "Ca4Pt4Si3", "space_group": "C2/c", "share_of_atoms": 0.564, "formation_energy_eV_per_atom": -1.095, "structure_is_by_analogy": true}, {"formula": "Ca3Pt4Si4", "space_group": "Immm", "share_of_atoms": 0.282, "formation_energy_eV_per_atom": -1.027, "structure_is_from": "Alexandria"}, {"formula": "Ca2PtSi3", "space_group": "P6/mmm", "share_of_atoms": 0.154, "formation_energy_eV_per_atom": -0.848, "structure_is_by_analogy": true}], "energy_above_that_mixture_meV_per_atom": 28}, "structure": {"cell": {"a": 7.144, "b": 4.355, "c": 7.184}, "sites": [["Ca", "4c", 0.0061, 0.25, 0.1882], ["Pt", "4c", 0.3099, 0.25, 0.9027], ["Si", "4c", 0.1738, 0.25, 0.5821]], "relaxed_in": "r²SCAN", "before_relaxation": {"source": "a calculated one from the Materials Project", "space_group": "Pnma", "cell": {"a": 7.174, "b": 4.373, "c": 7.26}, "sites": [["Ca", "4c", 0.0057, 0.25, 0.189], ["Pt", "4c", 0.3093, 0.25, 0.903], ["Si", "4c", 0.1739, 0.25, 0.5819]]}}, "notes_on_the_results": {"notes": ["The crystal lies 61 meV per atom above another structure of this formula, one from the Materials Project in space group P2_13. That structure has a formation energy of −1.071 eV per atom and 21.4 Å³ per atom, and is listed with 12 atoms in its primitive cell. On its own mesh of k-points, that structure's gap is zero in r²SCAN. The Materials Project or the COD lists a sample in that space group.", "The relaxed crystal is itself among the listed phases, one from the Materials Project, and the Materials Project or the COD lists a sample in its space group.", "No lower state came from starting with parallel spins."]}, "run_times": {"relaxation_and_ground_state": ["The learned potential PET-MAD, first guess at the structure, which DFT may not use (12 atoms): 11 s on 4 vCPUs (Intel Xeon).", "Our DFT code, r²SCAN single point, 4 runs (12 atoms): from 13 s (160 k-points, light settings) to 21 s (160 k-points, spin-polarised, light settings) on 4 vCPUs (AMD EPYC), summing to 71 s.", "Our DFT code, r²SCAN single point (12 atoms, 400 k-points): 8 s on 16 vCPUs (AMD EPYC).", "Our DFT code, r²SCAN relaxation, 2 runs (12 atoms): 10 s (160 k-points, 5 steps) and 12 s (400 k-points, 4 steps) on 16 vCPUs (AMD EPYC).", "Our DFT code, r²SCAN single point with band energies (12 atoms, 192 k-points, bands at 198 k-points): 10 s on 16 vCPUs (AMD EPYC).", "Our DFT code, r²SCAN single point with density of states (12 atoms, 108 k-points, 864-point k-mesh for the density of states): 13 s on 16 vCPUs (AMD EPYC).", "Our DFT code, r²SCAN+SOC single point with density of states (12 atoms, 108 k-points, 864-point k-mesh for the density of states): 42 s on 16 vCPUs (AMD EPYC).", "Together these used 31 vCPU-minutes."]}}